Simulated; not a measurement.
{"formula": "Cu2CdSnSe4", "space_group": "I-42m", "property": "core-level shift in X-ray photoemission", "of": {"line": "Se 3d", "reference": "2H-NbSe₂, in space group 194"}, "method": {"name": "r²SCAN without spin–orbit coupling, with a core electron taken out of one atom in a supercell of 64 atoms, and the valence electrons relaxed (ΔSCF). Our own script subtracts the reference crystal's result", "program": "VASP 6.6.1", "known_error": "In our tests on 43 lines of metals it missed the measured shifts by 0.3 eV on average, and Pd's and Pt's in intermetallics were about 0.6 too high."}, "notes": ["A positive shift is a higher binding energy than the reference's. The initial-state part is from the level's depth in the ground state, and the screening part is positive where the hole is screened less well than in the reference. Satellites, vibrations and surfaces are left out.", "The level's depth is from the crystal's own cell, and the screening part from two runs of the supercell with the same settings, with the hole and without. There the hole's atom is a species of its own, and the others may have softer PAW files.", "The reference was calculated at its measured structure.", "The remaining notes are on the crystal's structure and ground state.", "r²SCAN puts Cu's and Ag's filled d levels too high, so such a compound's gap is typically 0.6 to 1.1 eV too narrow, and can close."], "caution": "Some of these results are doubtful; see the notes after them.", "values": {"binding_energy_from_the_fermi_level_eV": 54.14, "binding_energy_shift_eV": 1.04, "initial_state_part_eV": 0.83, "screening_part_eV": 0.22, "counted_from": "the Fermi level", "reference_counted_from": "the Fermi level"}, "structure": {"cell": {"a": 5.853, "c": 11.467}, "sites": [["Cu", "4d", 0, 0.5, 0.25], ["Cd", "2a", 0, 0, 0], ["Sn", "2b", 0, 0, 0.5], ["Se", "8i", 0.2441, 0.2441, 0.3595]], "relaxed_in": "r²SCAN", "starting_structure": "a measured one from the Crystallography Open Database"}, "ground_state": {"method": "r²SCAN", "program": "our DFT code", "energy_above_hull_meV_per_atom": 7, "magnetic_order": "none"}, "notes_on_the_results": {"notes": ["The crystal has too few states at the Fermi level to take the hole's electron, so the supercell is left charged, with no correction for that. The energies may be too low by 0.1 to 0.3 eV."]}, "run_times": {"this_property": ["VASP, r²SCAN ground state with its core levels, 2 runs: 49 s (8 atoms, 432 k-points) and 56 s (6 atoms, 784 k-points) on 16 vCPUs (AMD EPYC).", "VASP, r²SCAN ΔSCF core-level binding energy from a ground state and a core-hole run, 3 runs: from 11 min (54 atoms, 3×3×3 k-mesh) to 22 min (64 atoms, 16 k-points) on 16 vCPUs (AMD EPYC), summing to 48 min.", "Together these used 13 vCPU-hours.", "Its runs, timed or not, include those on its reference."]}}